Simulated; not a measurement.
{"molecule": "WF", "what": "How tungsten monofluoride ionises, takes up an electron and breaks into ions, in the gas", "formula": "FW", "about": "Each species is calculated as one molecule in vacuum, in its lowest form found. Molecules are chosen to fill series, and some have never been made.", "series": ["The ions of MF, in the gas", "The ions of WX, in the gas", "The ions of WOₙF, in the gas", "The ions of WHₙF, in the gas", "The ions of WFₙ, in the gas", "The ions of WFClₙ, in the gas", "Ions by the loss of F from MF, in the gas", "Ions by the loss of X from WX, in the gas", "Ions by the loss of F from WOₙF, in the gas", "Ions by the loss of F from WHₙF, in the gas", "Ions by the loss of F from WFₙ, in the gas", "Ions by the loss of F from WFClₙ, in the gas"], "method": {"program": "PySCF 2.15.1, with density fitting. Our own code converges most of its orbitals, by direct minimisation, moves the atoms, and does some of its sums in a faster order.", "structures": "Relaxed in ωB97X-D3(BJ) and def2-TZVP (def2-SVP on C and H past 12 atoms), with core potentials beyond Kr, and with diffuse s and p functions for an anion. Differences of its forces gave the harmonic vibrations. Hirshfeld's charges and spins rest on spherical, spin-restricted Hartree–Fock atoms in their ground configurations, with fractional fillings.", "search": "A neutral's shapes, conformers and spins were searched with the learned potential OrbMol-v2, and then with DFT. Each ion was relaxed in its likely spins, first in def2-SVP, from the neutral's structure, from forms that the potential proposed and, with up to 8 atoms, from stretched and bent ones. It's the lowest form that any start reached, even if its bonds changed. Other isomers weren't searched for, and may lie lower.", "energies": "Differences of single points on those structures, with all electrons and scalar relativity (X2C), in x2c-TZVPPall with diffuse s, p and d functions (on H, x2c-TZVPall with a diffuse s). Each electronic state is the lowest found in ωB97X-D3(BJ), and the other methods start from it. Open shells are unrestricted, and so is a singlet where that was found to lower it. The main method is ωB97M-V, whose VV10 term is added after convergence, and B2GP-PLYP is a double hybrid. Each species has the spin that is lowest in ωB97M-V, unless all three other functionals put another lower. PBE0, and r²SCAN more so, tend to spread a hole or an extra electron too widely, which makes such ions too stable. An anion counts only if it holds its electron, in ωB97M-V and at its own structure, since the energy of one that doesn't depends on the basis.", "CCSD(T)": "On BHandHLYP's determinant of the same state, in x2c-QZVPPall with diffuse s to f functions (on H, x2c-TZVPPall with diffuse s and p). The empty orbitals are cut to the natural ones with fillings over about 10⁻⁴, and MP2 adds the rest. The valence is correlated, with the outer core of groups 1 to 12 and the filled d shell of groups 13 and 14. It isn't extrapolated to a complete basis.", "shared_terms": "Every method's value includes the same spin–orbit shift, from two-component X2C with Boettger's screening, in a split-valence basis, with 30% exact and 70% non-collinear Slater exchange, whose spin part is scaled where a transition metal's spin would otherwise change. In tests that scaling itself lowered a state by up to 0.14 eV (2% of an ionisation energy), and which states had it isn't recorded. The shift can also miss much of a degenerate level's lowering, which matters most in small radicals of heavy metals. Adiabatic values and thresholds are for 0 K, with the same unscaled zero-point energies. Vertical ones have none. An affinity is positive where the anion lies below the neutral.", "neutrals_whose_search_was_refined_in_PBE0-D3(BJ)_in_dft": ["WF"]}, "checks_against_measurements": ["On 24 measured vertical ionisation energies of transition metals' compounds (d⁰ and d¹⁰ halides and oxides, metallocenes and two carbonyls), ωB97M-V is off by a mean of 0.22 eV (2.3%), which passes the limit of 5% that was set beforehand, as do its trends. It had no case like this one, so this counts as unchecked.", "On 23 measured adiabatic ionisation energies of transition metals' compounds (small oxides, carbonyls, Cp compounds and three monofluorides), ωB97M-V is off by a mean of 0.22 eV (2.9%), which passes the limit of 5% that was set beforehand, as do its trends. It had no case like this one, so this counts as unchecked.", "On 36 measured adiabatic electron affinities of transition metals' compounds (mostly oxides and carbonyls, with only two halides), ωB97M-V is off by a mean of 0.20 eV (9.8%), which passes the limit of 12% that was set beforehand, as do its trends. It had no case like this one, so this counts as unchecked.", "On 14 measured vertical detachment energies (two thirds of them of metal halides' closed-shell anions), ωB97M-V is off by a mean of 0.13 eV (2.7%), but that is too few to judge. It gave no value for 1 more. Its mean signed error is -2.0%, and its largest is 0.22 eV. Its differences between related molecules are 17% off, and 5 of the 5 that are clearly not zero have the right sign. The other methods' mean errors are PBE0-D3(BJ) 11.1% on 14, r²SCAN-D4 15.0% on 14, B2GP-PLYP-D3(BJ) 5.4% on 14, CCSD(T) 1.2% on 14.", "On 16 measured thresholds of dissociative ionisation (of halomethanes, three hydrides and three carbonyls), ωB97M-V is off by a mean of 0.25 eV (2.1%), which passes the limit of 3% that was set beforehand, as do its trends. It had no case like this one, so this counts as unchecked.", "Vertical affinities and the other thresholds have no check of their own."], "check_of_the_search": "120 of these molecules, of up to 25 atoms, were drawn at random and calculated again from other starts, with twice the search. Of 63 main-group ones, 59 kept their ionisation energies and adiabatic affinity within 0.05 eV (about 0.5% of an ionisation energy), and in 1 a value changed by over 0.2 eV or only one search found the ion. Of 57 with a transition metal, 54 kept their ionisation energies and adiabatic affinity within 0.05 eV (about 0.5% of an ionisation energy), and in none a value changed by over 0.2 eV or only one search found the ion.", "check_in_a_second_code": "Psi4 1.11 repeated ωB97M-V's single points for 56 small molecules drawn at random, from its own first guess and with no search for the electronic state. Of 99 adiabatic ionisation energies and affinities, 88 agree within 0.02 eV (about 0.2% of an ionisation energy, or 1% of an affinity), and 9 differ by over 0.1 eV. In 8 of those Psi4's total energies are the higher, as they would be if it stopped in a higher state. The median difference is 0.3 meV. ", "doubts": ["Some of these results are doubtful; see the notes after them."], "ionisation": {"vertical_ionisation_energy": {"eV": {"ωB97M-V": 8.18, "PBE0-D3(BJ)": 8.32, "r²SCAN-D4": 8.32, "B2GP-PLYP-D3(BJ)": 8.14, "CCSD(T)": 8.19}, "agreement": "They agree on its sign, and span 0.18 eV (2% of ωB97M-V's).", "of_which_eV": {"spin–orbit": -0.11}}, "adiabatic_ionisation_energy": {"eV": {"ωB97M-V": 7.97, "PBE0-D3(BJ)": 8.08, "r²SCAN-D4": 8.09, "B2GP-PLYP-D3(BJ)": 7.93, "CCSD(T)": 8.0}, "agreement": "They agree on its sign, and span 0.16 eV (2% of ωB97M-V's).", "of_which_eV": {"zero-point": 0.01, "spin–orbit": -0.12}}, "the_ion's_relaxation_from_the_neutral's_structure_in_ωB97M-V_eV": -0.21, "the_orbital_that_is_emptied_in_ωB97M-V": {"percent_on": {"W 5d": 83, "F 2p": 10, "beyond the free atoms' filled and partly filled shells": 6}, "rms_radius_Å": 1.3, "without_that_electron_it_is_a": "quintet"}}, "attachment": {"vertical_electron_affinity": {"eV": {"ωB97M-V": 1.35, "PBE0-D3(BJ)": 1.05, "r²SCAN-D4": 0.98, "B2GP-PLYP-D3(BJ)": 1.23, "CCSD(T)": 1.33}, "agreement": "They agree on its sign, and span 0.37 eV (27% of ωB97M-V's).", "of_which_eV": {"spin–orbit": 0.04}}, "adiabatic_electron_affinity": {"eV": {"ωB97M-V": 1.36, "PBE0-D3(BJ)": 1.04, "r²SCAN-D4": 0.97, "B2GP-PLYP-D3(BJ)": 1.24, "CCSD(T)": 1.34}, "agreement": "They agree on its sign, and span 0.39 eV (29% of ωB97M-V's).", "of_which_eV": {"zero-point": 0.01, "spin–orbit": 0.02}}, "anion's_vertical_detachment_energy": {"eV": {"ωB97M-V": 1.4, "PBE0-D3(BJ)": 1.09, "r²SCAN-D4": 1.03, "B2GP-PLYP-D3(BJ)": 1.28, "CCSD(T)": 1.38}, "agreement": "They agree on its sign, and span 0.37 eV (26% of ωB97M-V's).", "of_which_eV": {"spin–orbit": 0.03}}, "the_ion's_relaxation_from_the_neutral's_structure_in_ωB97M-V_eV": -0.01, "the_extra_electron's_orbital_in_the_relaxed_anion_in_ωB97M-V": {"percent_on": {"W 6s": 84, "W 5d": 4, "beyond the free atoms' filled and partly filled shells": 10}, "rms_radius_Å": 2.3, "without_that_electron_it_is_a": "sextet"}}, "breaking": {"a_threshold_is": "The least energy that an electron has to bring, for two parts at rest in their lowest forms. An ion can appear later than that, since no barrier or rate of breaking is calculated, and attachment happens only at the molecule's resonances, which aren't calculated either. A negative threshold means that the step gives out energy. To break a bond into neutrals or an ion pair, an electron usually has to excite the molecule first, which can take several eV more than the energy given. Only the breaks that are listed were calculated, and another, such as one within a ligand or the loss of H2 or HX, may need less.", "breaks": [{"parts": [{"species": "W", "name": "tungsten atom", "spins": {"W": "septet", "W⁺": "sextet", "W⁻": "sextet"}, "in_ωB97M-V_eV": {"adiabatic ionisation energy": 7.57, "adiabatic electron affinity": 1.06}}, {"species": "F", "name": "fluorine atom", "spins": {"F": "doublet", "F⁺": "triplet", "F⁻": "singlet"}, "in_ωB97M-V_eV": {"adiabatic ionisation energy": 17.43, "adiabatic electron affinity": 3.34}}], "thresholds": [{"bond dissociation energy at 0 K": "WF → W + F", "eV": {"ωB97M-V": 5.46, "PBE0-D3(BJ)": 5.25, "r²SCAN-D4": 5.42, "B2GP-PLYP-D3(BJ)": 5.47, "CCSD(T)": 5.34}, "agreement": "They agree on its sign, and span 0.22 eV (4% of ωB97M-V's).", "of_which_eV": {"zero-point": -0.04, "spin–orbit": 0.09}}, {"dissociative ionisation": "e⁻ + WF → W⁺ + F + 2 e⁻", "eV": {"ωB97M-V": 13.03, "PBE0-D3(BJ)": 13.07, "r²SCAN-D4": 13.34, "B2GP-PLYP-D3(BJ)": 13.0, "CCSD(T)": 12.98}, "agreement": "They agree on its sign, and span 0.36 eV (3% of ωB97M-V's).", "of_which_eV": {"zero-point": -0.04, "spin–orbit": -0.21}, "dissociation_energy_of_WF⁺_into_these_in_ωB97M-V_eV": 5.06}, {"dissociative ionisation": "e⁻ + WF → W + F⁺ + 2 e⁻", "eV": {"ωB97M-V": 22.89, "PBE0-D3(BJ)": 22.68, "r²SCAN-D4": 22.95, "B2GP-PLYP-D3(BJ)": 22.84, "CCSD(T)": 22.67}, "agreement": "They agree on its sign, and span 0.28 eV (1% of ωB97M-V's).", "of_which_eV": {"zero-point": -0.04, "spin–orbit": 0.09}, "dissociation_energy_of_WF⁺_into_these_in_ωB97M-V_eV": 14.92}, {"dissociative attachment": "e⁻ + WF → W⁻ + F", "eV": {"ωB97M-V": 4.4, "PBE0-D3(BJ)": 4.49, "r²SCAN-D4": 4.73, "B2GP-PLYP-D3(BJ)": 4.46, "CCSD(T)": 4.24}, "agreement": "They agree on its sign, and span 0.49 eV (11% of ωB97M-V's).", "of_which_eV": {"zero-point": -0.04, "spin–orbit": 0.07}, "dissociation_energy_of_WF⁻_into_these_in_ωB97M-V_eV": 5.76}, {"dissociative attachment": "e⁻ + WF → W + F⁻", "eV": {"ωB97M-V": 2.12, "PBE0-D3(BJ)": 2.03, "r²SCAN-D4": 2.14, "B2GP-PLYP-D3(BJ)": 2.12, "CCSD(T)": 2.0}, "agreement": "They agree on its sign, and span 0.14 eV (7% of ωB97M-V's).", "of_which_eV": {"zero-point": -0.04, "spin–orbit": 0.09}, "dissociation_energy_of_WF⁻_into_these_in_ωB97M-V_eV": 3.48}, {"ion pair": "e⁻ + WF → W⁺ + F⁻ + e⁻", "eV": {"ωB97M-V": 9.7, "PBE0-D3(BJ)": 9.85, "r²SCAN-D4": 10.06, "B2GP-PLYP-D3(BJ)": 9.64, "CCSD(T)": 9.63}, "agreement": "They agree on its sign, and span 0.43 eV (4% of ωB97M-V's).", "of_which_eV": {"zero-point": -0.04, "spin–orbit": -0.21}}]}], "notes": ["In ωB97M-V the lowest dissociative ionisation here is e⁻ + WF → W⁺ + F + 2 e⁻, at 13.03 eV. It's the lowest in the other methods too.", "In ωB97M-V the lowest dissociative attachment here is e⁻ + WF → W + F⁻, at 2.12 eV. It's the lowest in the other methods too."]}, "structures": [{"species": "WF", "spin": "sextet", "⟨S²⟩_in_ωB97M-V": 8.76, "spins_relaxed": ["quartet", "sextet"], "electronic_energies_of_other_low_spins_over_this_one_eV": {"quartet": {"ωB97M-V": 0.24, "PBE0-D3(BJ)": 0.68, "r²SCAN-D4": 0.57, "B2GP-PLYP-D3(BJ)": 0.35}}, "in_ωB97X-D3(BJ)": {"parts": [{"part": "W", "count": 1, "Hirshfeld_charge_e": 0.27, "Hirshfeld_spin": 4.88}, {"part": "F", "count": 1, "distances_Å": {"W–F": 1.899}, "Hirshfeld_charge_e": -0.27, "Hirshfeld_spin": 0.12}], "zero_point_energy_eV": 0.039, "harmonic_wavenumbers_cm⁻¹": "637", "atoms_Å": "W 0.000 0.000 0.000; F -1.223 -1.413 -0.335"}}, {"species": "WF⁺", "spin": "quintet", "⟨S²⟩_in_ωB97M-V": 6.01, "spins_relaxed": ["singlet", "triplet", "quintet"], "starts_relaxed": {"by DFT": 9}, "in_ωB97X-D3(BJ)": {"parts": [{"part": "W", "count": 1, "Hirshfeld_charge_e": 1.09, "Hirshfeld_spin": 3.92}, {"part": "F", "count": 1, "distances_Å": {"W–F": 1.793}, "Hirshfeld_charge_e": -0.09, "Hirshfeld_spin": 0.08}], "zero_point_energy_eV": 0.049, "harmonic_wavenumbers_cm⁻¹": "785", "atoms_Å": "W 0.000 0.000 0.000; F -1.136 -1.349 -0.326"}}, {"species": "WF⁻", "spin": "quintet", "⟨S²⟩_in_ωB97M-V": 6.06, "spins_relaxed": ["singlet", "triplet", "quintet", "septet"], "starts_relaxed": {"by DFT": 7}, "in_ωB97X-D3(BJ)": {"parts": [{"part": "W", "count": 1, "Hirshfeld_charge_e": -0.65, "Hirshfeld_spin": 3.91}, {"part": "F", "count": 1, "distances_Å": {"W–F": 1.95}, "Hirshfeld_charge_e": -0.35, "Hirshfeld_spin": 0.09}], "zero_point_energy_eV": 0.033, "harmonic_wavenumbers_cm⁻¹": "534", "atoms_Å": "W 0.000 0.000 0.000; F -1.237 -1.468 -0.346"}}], "notes_on_the_results": {"doubts": ["The spin–orbit shift, which is only rough for a transition metal's ions, is 0.21 eV for e⁻ + WF → W⁺ + F + 2 e⁻ (and over 0.1 eV for the vertical ionisation energy, the adiabatic ionisation energy and 1 more threshold).", "The quintet of W lies too close to its septet to be sure of its spin."]}, "run_times": ["ωB97X-D3(BJ) relaxations of a neutral species, with its vibrations, and its single points in four functionals and with spin–orbit coupling, and its ions at that structure, its Hartree–Fock orbitals and its dipole in small fields, in PySCF, 3 runs (1 to 2 atoms): 14 to 219 s each on 4 vCPUs (AMD EPYC).", "CCSD(T) in a quadruple-zeta basis, in PySCF, 3 runs (2 atoms): 55 to 122 s each on 8 vCPUs (AMD EPYC, Intel Xeon).", "ωB97X-D3(BJ) relaxations of a cation, with its vibrations, and its single points in four functionals and with spin–orbit coupling, in PySCF, 3 runs (1 to 2 atoms): 10 to 156 s each on 4 vCPUs (AMD EPYC, Intel Xeon).", "ωB97X-D3(BJ) relaxations of an anion, with its vibrations, and its single points in four functionals and with spin–orbit coupling, in PySCF, 3 runs (1 to 2 atoms): 13 to 224 s each on 4 vCPUs (AMD EPYC).", "CCSD(T) in a quadruple-zeta basis, in PySCF, 6 runs (1 atoms): 7 to 64 s each on 4 vCPUs (AMD EPYC)."]}